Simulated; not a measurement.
{"formula": "Ti2PdZn5", "space_group": "I4/mmm", "property": "magnetic moments under pressure", "method": {"name": "r²SCAN, from cells of slightly less and more volume with the shape and atoms relaxed, at 0 K", "program": "dft", "known_error": "In our tests of r²SCAN on three strongly magnetic metals, the net moment's fall with pressure was within 12% of the measured one in two of them, but three times too small in YFe₂, and in 29 crystals whose d ln m/d ln V was 1 or more, another meta-GGA found no magnetic order in half, and typically differed by a factor of two in the rest."}, "notes": ["The remaining notes are on the crystal's structure and ground state.", "r²SCAN can give a metal moments that are too large, or that the real one lacks, and can choose the wrong order."], "values": {"log_moment_slope_with_log_volume": 0.81, "hydrostatic_bulk_modulus_GPa": 122}, "structure": {"cell": {"a": 3.901, "c": 15.353}, "sites": [["Ti", "4e", 0, 0, 0.2444], ["Pd", "2a", 0, 0, 0], ["Zn", "2b", 0, 0, 0.5], ["Zn", "8g", 0, 0.5, 0.12]], "relaxed_in": "r²SCAN", "starting_structure": "a calculated one from the Alexandria database"}, "ground_state": {"method": "r²SCAN", "program": "dft", "energy_above_hull_meV_per_atom": 45, "magnetic_order": "antiferromagnetic"}, "notes_on_the_results": {"notes": ["With 2% less and more volume (steps of 0.02 in ln V), and the shape and atoms relaxed, in the same magnetic order, the pressure changes by +2.55 and −2.32 GPa, which is a bulk modulus of 122 GPa. Each 1% of volume changes a by 0.35% and c by 0.30%.", "The integral of the spin density's size, which is 0.25 μB per atom, changes by −1.57% when squeezed and by +1.65% when stretched, so d ln m/d ln V is 0.81."]}, "run_times": {"this_property": ["r²SCAN relaxation in a fixed cell, 5 runs (16 atoms, 392 k-points, spin-polarised): from 25 s (1 step) to 56 s (3 steps) on 16 vCPUs (AMD EPYC), summing to 3.5 min."]}}